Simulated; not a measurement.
{"formula": "C14H13BrO3", "space_group": "P-1", "property": "Bader charges", "method": {"name": "r²SCAN+rVV10, with Bader's analysis of the density", "program": "our DFT code", "known_error": "In our tests on over 100 crystals, our DFT code's and VASP's mean charges of an element differed by 0.01 e in the median, and by about 0.3 e at most, in perchlorates, where our DFT code's match a calculation with all the electrons."}, "notes": ["Sites are numbered by element in the order of the structure's list, and are given only where an element's atoms differ by 0.05 e or more.", "A Bader charge is not an oxidation state: in a salt it's usually smaller, and in an alloy it also counts how the atoms share the space.", "Our own script averages the atoms' charges, and gives any maximum of the density on a bond between two like atoms of a non-metal or metalloid to those atoms.", "The remaining notes are on the crystal's structure and ground state.", "In a crystal of molecules, the gap in r²SCAN+rVV10 was typically 35 to 45% narrower than by G₀W₀ in our tests."], "caution": "The crystal's structure or ground state is in some doubt; see the notes after the results.", "structure": {"cell": {"a": 5.905, "b": 9.998, "c": 11.196, "alpha": 68.53, "beta": 83.52, "gamma": 84.79}, "sites": [["C", "2i", -0.0114, 0.4462, 0.1677], ["C", "2i", 0.0564, 0.2499, 0.5674], ["C", "2i", 0.0823, 0.1868, 0.4742], ["C", "2i", 0.2377, 0.0677, 0.8705], ["C", "2i", 0.236, 0.3199, 0.5851], ["C", "2i", 0.2219, 0.4959, 0.1393], ["C", "2i", 0.2385, 0.2576, 0.1631], ["C", "2i", 0.2875, 0.192, 0.3976], ["C", "2i", 0.3044, 0.1355, 0.289], ["C", "2i", 0.3677, 0.3886, 0.1325], ["C", "2i", 0.4422, 0.3237, 0.5106], ["C", "2i", 0.4631, 0.0257, 0.8151], ["C", "2i", 0.461, 0.9319, 0.7361], ["C", "2i", 0.4677, 0.2605, 0.4177], ["H", "2i", 0.0588, 0.8666, 0.5401], ["H", "2i", 0.1031, 0.7568, 0.3729], ["H", "2i", 0.0953, 0.0598, 0.82], ["H", "2i", 0.2147, 0.993, 0.9703], ["H", "2i", 0.2161, 0.3699, 0.6572], ["H", "2i", 0.2394, 0.176, 0.8723], ["H", "2i", 0.1789, 0.0539, 0.31], ["H", "2i", 0.254, 0.2164, 0.0843], ["H", "2i", 0.3316, 0.8524, 0.7813], ["H", "2i", 0.3722, 0.7312, 0.6417], ["H", "2i", 0.3956, 1.0022, 0.6444], ["H", "2i", 0.4488, 0.609, 0.8831], ["H", "2i", 0.4166, 0.6223, 0.4763], ["O", "2i", 0.0019, 0.3052, 0.1789], ["O", "2i", 0.1906, 0.4898, 0.8206], ["O", "2i", 0.3573, 0.9368, 0.1662], ["Br", "2i", 0.28, 0.6801, 0.1286]], "relaxed_in": "r²SCAN+rVV10", "starting_structure": "a measured one from the Crystallography Open Database"}, "values": {"mean_charges_e": {"C": 0.19, "H": 0.07, "O": -1.19, "Br": 0.04}, "charges_of_unlike_sites_e": {"C1": 1.63, "C2": -0.05, "C3": -0.06, "C4": -0.08, "C5": -0.05, "C6": -0.1, "C7": 0.45, "C8": -0.04, "C9": 0.05, "C10": 0.0, "C11": -0.05, "C12": 1.01, "C13": -0.05, "C14": -0.06, "H1": 0.04, "H2": 0.06, "H3": 0.05, "H4": 0.09, "H5": 0.08, "H6": 0.06, "H7": 0.05, "H8": 0.09, "H9": 0.05, "H10": 0.06, "H11": 0.07, "H12": 0.15, "H13": 0.06, "O1": -1.12, "O2": -1.23, "O3": -1.22}, "mean_basin_volumes_Å3": {"C": 9.5, "H": 6.3, "O": 16.7, "Br": 35.1}}, "ground_state": {"method": "r²SCAN+rVV10", "program": "our DFT code", "energy_above_hull_meV_per_atom": 217, "magnetic_order": "none"}, "notes_on_the_results": {"notes": ["The remaining notes are on the crystal's structure and ground state.", "The crystal's relaxation moved far from the starting structure.", "Its volume ends 6% smaller than in the measured structure from which it began. The calculation leaves out thermal and zero-point expansion."]}, "run_times": {"this_property": ["Our DFT code, r²SCAN+rVV10 single point with Bader charges (62 atoms, 72 k-points): 1.7 min on 16 vCPUs (AMD EPYC)."]}}